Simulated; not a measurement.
{"material": "a (101) superlattice of rutile TiO₂ and HfO₂, with 1 and 1 planes of cations in turn, stress-free", "wanted": "its permittivity, soft modes and gap, as a capacitor's dielectric", "series": ["a (101) superlattice of rutile TiO₂ and another oxide, with 1 and 1 planes of cations in turn, stress-free: that oxide changes", "a (hkl) superlattice of rutile TiO₂ and HfO₂, with 1 and 1 planes of cations in turn, stress-free: the layers' plane changes", "a (101) superlattice of rutile TiO₂ and HfO₂, stress-free: the number of planes of each changes"], "method": "Plane-wave PAW DFT in VASP 6.6.1 (a patched build, r10), at 0 K and without spin, in a neutral periodic cell, Ti₄Hf₄O₁₆. It has a cutoff of 600 eV, mostly the GW potentials, a correction for Pulay stress, and 12 k-points, moved a quarter of a step off Γ. The learned potential PET-MAD searched for distortions from 34 shaken starts, and PBEsol relaxed its lowest 2 minima and went on from the lowest. Each functional relaxed the atoms and the lattice itself, and went on downhill wherever a vibration at Γ was unstable, alone or with a strain, whose stiffness was taken from the learned potential. So only distortions with this cell's period were tried. Force constants are by central differences: along all 69 directions in PBEsol, and along the soft and polar ones (10 in r²SCAN+rVV10 and 14 in the LDA) in the others, with PBEsol's between the rest. Optical permittivities and Born charges are by perturbation theory, which VASP doesn't have for meta-GGAs. So each permittivity that is labelled r²SCAN+rVV10 has that functional's structure and forces, but PBEsol's optical part and Born charges on that structure. For fields of 1 MV/cm, the atoms are relaxed at fixed strain under the field's forces on their zero-field Born charges, with the symmetry that the field leaves. Gaps are on a finer mesh through Γ. A hybrid's is for the r²SCAN+rVV10 structure, as PBEsol's gap there plus the hybrid's change from it on a coarse mesh. The dielectric-dependent hybrid is PBE0 with its share of exact exchange set to 1 over PBEsol's mean optical permittivity there.", "definitions": "Permittivities are relative and at fixed strain, for one domain with classical ions at 0 K, and have no part from moving walls, hopping defects or carriers. a, b and c are the conventional axes of the ideal rutile structure, as this cell deforms them. Where it shears them, values along a, b and c are along the three perpendicular directions that lie nearest to them. A mean is a third of the trace. A numerical range is for every force constant being 0.1 eV/Å² stiffer or softer, and a permittivity is given as over a value where a direction that carries a dipole is too flat to resolve. The permittivity between two fields is the change in electric displacement over the change in field, each applied to the relaxed cell. An axis's soft mode is the lowest transverse vibration that gives at least a tenth of the ions' permittivity along it, or else the one that gives most. Where several give about a tenth, a slight change in the forces can change which that is. A negative frequency is an imaginary one. A polar distortion is one that allows a polarisation which the ions on their ideal sites wouldn't, and may be only a dopant's off-centring. Shifts are from the nearest ideal sites, less the anions' mean shift. Their polarisation has no part from the electrons, and includes that of the atoms that move around a dopant or vacancy, which isn't ferroelectricity. Space groups hold within 0.012 Å, and coordinations are Hoppe's effective ones. A cell's framework is the bonds of the cations on Ti's sites, up to 1.3 times each one's mean length. The cell counts as its phase while it keeps most of the ideal framework's bonds, gains few others, and keeps roughly its shape, so it may be tilted, distorted, or rebuilt around a dopant.", "known_errors": ["Against measurements, where the first method is judged by marks that were set beforehand. In these checks alone, a cell with any polar distortion counts as having a 1/ε of 0, since none of the measured crystals is ferroelectric.", "1/ε of rutile, anatase, SnO₂ and GeO₂ at room temperature, in r²SCAN+rVV10, PBEsol and the LDA: 7 values are off by a mean 27%, 31% and 21%, or with signs −23%, −31% and −19% (mark 20%). That misses.", "1/ε of rutile, titanates and BaZrO₃ under 50 K, in r²SCAN+rVV10, PBEsol and the LDA: 6 values are off by a mean 32%, 49% and 31%, or with signs −27%, −49% and −2.7% (mark 20%). That misses.", "1/ε between undoped oxides or their axes, in r²SCAN+rVV10, PBEsol and the LDA: 20 changes are off by 23%, 24% and 26% of their mean size (mark 50%); the sign is right in 20, 20 and 20 of 20 (mark 80%). That passes. Scored again afterwards, with each polar cell's own permittivity: 20 changes are off by 24%, 26% and 26% of their mean size; the sign is right in 20, 19 and 20 of 20.", "SrTiO₃'s permittivity between ±1 MV/cm at room temperature, from a fit that is probably extrapolated, and which of two directions in rutile a field lowers more, in r²SCAN+rVV10, PBEsol and the LDA: 1 value is off by 39%, 54% and 17%, or with signs 39%, 54% and 17% (mark 30%); the sign is right in 1, 1 and 1 of 1 (mark 100%). That misses.", "Undoped oxides' soft modes at room temperature, in r²SCAN+rVV10, PBEsol and the LDA: 11 values are off by a mean 17%, 27% and 15%, or with signs −14%, −27% and −9% (mark 15%). That misses.", "Undoped oxides' lattice constants at room temperature, in r²SCAN+rVV10, PBEsol and the LDA: 12 values are off by a mean 0.2%, 0.3% and 1.2%, or with signs −0.2%, −0.3% and −1.2% (mark 0.5%). That passes.", "Undoped oxides' optical permittivity, which for the first method is PBEsol's on its structure, in r²SCAN+rVV10, PBEsol and the LDA: 7 values are off by a mean 15%, 16% and 15%, or with signs 15%, 16% and 15% (mark 10%). That misses.", "Undoped oxides' gaps, mostly optical ones, in HSE06, the dielectric-dependent hybrid, r²SCAN+rVV10, PBEsol and the LDA: 18 values are off by a mean 8%, 6%, 29%, 42% and 40%, or with signs −2.6%, 3.0%, −29%, −42% and −40% (mark 10%); 11 changes are off by 38%, 20%, 38%, 48% and 43% of their mean size (mark 50%); the sign is right in 10, 11, 10, 9 and 10 of 11 (mark 80%). That passes.", "No superlattice has a check against measurements.", "Undoped rutile TiO₂ is much too soft here. Its permittivity in r²SCAN+rVV10 is about 270 along a and 440 along c, against a measured 90 and 167 at room temperature, and 115 and 251 at 4 K (Samara and Peercy). So it probably turns polar too readily with strain or dopants. In PBEsol even the stress-free crystal distorts, by its vibration at (½, ½, ¼), which the real one doesn't.", "A ferroelectric cell's permittivity is that of one frozen domain. So a dopant or strain that makes it more polar can lower it here, and yet raise it at room temperature, by bringing the Curie point nearer. No such permittivity has a check against measurements.", "A finer k-mesh moved a soft mode's force constant by up to 0.1 eV/Å² in rutile, anatase and SrTiO₃, which is about 3% of a permittivity of 100, and 30% of one of 1,000. Equivalent axes can differ by as much. Four cases were repeated whole on finer meshes, which moved their gaps by under 1%.", "In the first 63 repeats in Quantum ESPRESSO, with other potentials, PBEsol's 1/ε differed by a median 3%. Soft crystals differed more: KTaO₃'s permittivity was about 330 here and 2,500 there, and BaO's 109 and 75.", "The learned potential slightly favours polar forms. Of the first 135 cells that were searched again from another seed, two ended lower, by 1 and 4 meV per formula unit. "], "doubts": ["Some of these results are doubtful; see the notes after them."], "static_permittivity_normal_to_the_layers": {"r²SCAN+rVV10": 47.4, "PBEsol": 51.7, "LDA": 50.2}, "static_permittivity_along_a_b_c": {"r²SCAN+rVV10": [38.9, 48.0, 47.5], "PBEsol": [37.2, 43.3, 49.5], "LDA": [45.8, 56.6, 52.3]}, "mean_static_permittivity": {"r²SCAN+rVV10": 44.8, "PBEsol": 43.3, "LDA": 51.6}, "principal_static_permittivities": {"r²SCAN+rVV10": [38.1, 48.0, 48.3], "PBEsol": [34.4, 43.3, 52.3], "LDA": [45.8, 52.3, 56.6]}, "optical_permittivity_along_a_b_c": {"PBEsol on the r²SCAN+rVV10 structure": [5.56, 5.7, 6.42], "PBEsol": [5.47, 5.63, 6.36], "LDA": [5.66, 5.79, 6.52]}, "normal to the layers": {"static_permittivity's_numerical_range": {"r²SCAN+rVV10": [46.8, 48.0], "PBEsol": [51.0, 52.5], "LDA": [49.5, 51.0]}, "permittivity_between_fields_of_±1_MV_per_cm": {"r²SCAN+rVV10": 47.3, "PBEsol": 51.6, "LDA": 50.1}, "polarisation_gained_in_each_field_uC_per_cm2": {"r²SCAN+rVV10": [4.1, 4.11], "PBEsol": [4.47, 4.49], "LDA": [4.35, 4.35]}, "energy_stored_in_each_field_J_per_cm3": {"r²SCAN+rVV10": [2.04, 2.04], "PBEsol": [2.23, 2.23], "LDA": [2.17, 2.17]}}, "soft_mode_along_a_b_c_per_cm": {"r²SCAN+rVV10": [212, 138, 239], "PBEsol": [207, 201, 207], "LDA": [196, 129, 226]}, "its_share_of_the_ions'_permittivity": {"r²SCAN+rVV10": [0.74, 0.14, 0.68], "PBEsol": [0.59, 0.58, 0.18], "LDA": [0.71, 0.25, 0.25]}, "the_cell's_lowest_and_highest_optical_vibration_per_cm": {"PBEsol": [76, 802]}, "gap_eV": {"r²SCAN+rVV10": 2.87, "PBEsol": 2.54, "LDA": 2.42, "HSE06": 4.1, "dielectric-dependent hybrid": 4.08}, "dielectric-dependent_hybrid's_share_of_exact_exchange": 0.17, "space_group": {"r²SCAN+rVV10": "Pc, with a polar distortion", "PBEsol": "Pc, with a polar distortion", "LDA": "Pc, with a polar distortion"}, "a_b_c_A": {"r²SCAN+rVV10": [4.694, 4.725, 3.094], "PBEsol": [4.709, 4.733, 3.087], "LDA": [4.657, 4.696, 3.066]}, "angles_deg": {"r²SCAN+rVV10": [90.0, 90.4, 90.0], "PBEsol": [90.0, 90.4, 90.0], "LDA": [90.0, 90.3, 90.0]}, "volume_per_formula_unit_A3": {"r²SCAN+rVV10": 34.31, "PBEsol": 34.4, "LDA": 33.52}, "mean_polar_shift_of_Ti_along_a_b_c_A": {"r²SCAN+rVV10": [0.123, 0.0, -0.068], "PBEsol": [0.138, 0.0, -0.075], "LDA": [0.108, 0.0, -0.059]}, "polarisation_of_the_ions'_shifts_by_formal_charges_uC_per_cm2": {"r²SCAN+rVV10": 14.4, "PBEsol": 15.9, "LDA": 13.0}, "what_explains_them_in_r²SCAN+rVV10": {"by_element": {"Ti": {"mean_bond_A": 1.951, "shortest_bond_A": 1.877, "coordination": 5.5, "largest_shift_A": 0.14, "mean_PBEsol_born_charge_along_a_b_c_e": [5.62, 5.86, 6.38]}, "Hf": {"mean_bond_A": 2.073, "shortest_bond_A": 2.061, "coordination": 6.0, "largest_shift_A": 0.02, "mean_PBEsol_born_charge_along_a_b_c_e": [5.37, 5.53, 6.94]}, "O": {"largest_shift_A": 0.1, "mean_PBEsol_born_charge_along_a_b_c_e": [-2.75, -2.85, -3.33]}}, "framework's_bonds": {"ideal": 48, "lost": 0, "new": 0}, "valence_edge": {"over_the_mean_potential_at_the_oxygen_cores_eV": 122.48, "elements'_shares": {"O": 0.99}}, "conduction_edge": {"over_the_mean_potential_at_the_oxygen_cores_eV": 125.35, "elements'_shares": {"Ti": 0.87, "O": 0.07, "Hf": 0.06}}}, "changes": {"from": "rutile TiO₂, stress-free", "1000 over the mean static permittivity": {"r²SCAN+rVV10": 19.2, "PBEsol": 21.0, "LDA": 15.3, "methods_agree_on_the_sign": "yes"}, "the gap, in eV": {"r²SCAN+rVV10": 0.66, "PBEsol": 0.67, "LDA": 0.58, "HSE06": 0.7, "dielectric-dependent hybrid": 1.08, "methods_agree_on_the_sign": "yes"}}, "r²SCAN+rVV10_structure": {"cell_A": [[0.0, 4.725, 0.0], [-0.021, 0.0, 6.187], [9.389, 0.0, -0.032]], "fractional_positions": {"Ti": "0.0038 0.9913 0.0108; 0.4962 0.7413 0.2608; 0.4962 0.2413 0.7608; 0.0038 0.4913 0.5108", "Hf": "0.4997 0.2497 0.2483; 0.0003 0.4997 0.9983; 0.0003 0.9997 0.4983; 0.4997 0.7497 0.7483", "O": "0.2935 0.9913 0.1501; 0.6832 0.9887 0.3477; 0.8168 0.2387 0.0977; 0.1816 0.2634 0.3986; 0.3184 0.5134 0.1486; 0.7015 0.5156 0.3444; 0.7985 0.7656 0.0944; 0.2065 0.7413 0.4001; 0.3184 0.0134 0.6486; 0.7015 0.0156 0.8444; 0.7985 0.2656 0.5944; 0.2065 0.2413 0.9001; 0.2935 0.4913 0.6501; 0.6832 0.4887 0.8477; 0.8168 0.7387 0.5977; 0.1816 0.7634 0.8986"}}, "notes_on_the_results": {"doubts": ["In r²SCAN+rVV10, PBEsol and the LDA the cell is polar, so its permittivity may be a frozen ferroelectric's, and far from that at room temperature."]}, "run_times": ["a search with the learned potential PET-MAD (24 atoms): 67 s on 16 vCPUs (AMD EPYC).", "PBEsol relaxation in VASP, 3 runs (24 atoms): 215 to 410 s each on 16 vCPUs (AMD EPYC).", "PBEsol forces on displaced atoms in VASP, 3 runs (24 atoms): 1,028 to 1,303 s each on 16 vCPUs (AMD EPYC).", "r²SCAN+rVV10 relaxation in VASP (24 atoms): 978 s on 16 vCPUs (AMD EPYC).", "PBEsol permittivity and Born charges by perturbation theory in VASP, 2 runs (24 atoms): 817 to 1,125 s each on 16 vCPUs (AMD EPYC).", "r²SCAN+rVV10 forces on displaced atoms in VASP, 3 runs (24 atoms): 627 to 1,198 s each on 16 vCPUs (AMD EPYC).", "r²SCAN+rVV10 relaxation under constant forces in VASP, 2 runs (24 atoms): 867 to 871 s each on 16 vCPUs (AMD EPYC).", "r²SCAN+rVV10 levels on a fine mesh in VASP (24 atoms): 859 s on 16 vCPUs (AMD EPYC).", "PBEsol relaxation under constant forces in VASP, 2 runs (24 atoms): 164 to 236 s each on 16 vCPUs (AMD EPYC).", "PBEsol levels on a fine mesh in VASP, 2 runs (24 atoms): 357 to 493 s each on 16 vCPUs (AMD EPYC).", "LDA relaxation in VASP (24 atoms): 217 s on 16 vCPUs (Intel Xeon).", "LDA forces on displaced atoms in VASP, 3 runs (24 atoms): 140 to 682 s each on 16 vCPUs (AMD EPYC).", "LDA permittivity and Born charges by perturbation theory in VASP (24 atoms): 718 s on 16 vCPUs (AMD EPYC).", "LDA relaxation under constant forces in VASP, 2 runs (24 atoms): 199 to 206 s each on 16 vCPUs (AMD EPYC).", "LDA levels on a fine mesh in VASP (24 atoms): 347 s on 16 vCPUs (AMD EPYC).", "HSE06 single point in VASP (24 atoms): 871 s on 32 vCPUs (AMD EPYC).", "dielectric-dependent hybrid single point in VASP (24 atoms): 698 s on 32 vCPUs (AMD EPYC)."]}